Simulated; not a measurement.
{"formula": "YAuGa2", "space_group": "Cmcm", "property": "plasma frequency and Fermi velocity", "method": {"name": "r²SCAN", "program": "The DFT code and BoltzTraP2 26.3.1", "known_error": "In our tests on 28 metals, its plasma frequencies missed the measured ones by 13% in the median and were mostly too high, most of all in the magnets Fe and FeSn, at 1.7 and 2.6 times the measured."}, "notes": ["BoltzTraP2 interpolated the bands from 561 irreducible k-points. The sums over the Fermi surface are at 300 K, without spin–orbit coupling. The plasma frequency is Drude's, unscreened. All electrons are taken to have one mean free path λ, which isn't calculated. Correlations that make electrons heavier are left out."], "structure": {"cell": {"a": 4.478, "b": 10.285, "c": 6.623}, "sites": [["Y", "4c", 0, 0.0904, 0.25], ["Au", "4c", 0, 0.7966, 0.25], ["Ga", "8f", 0, 0.3805, 0.0521]], "relaxed_in": "r²SCAN", "starting_structure": "a calculated one from the Alexandria database"}, "values": {"plasma_frequency_eV": 4.1, "rms_fermi_velocity_1e5_m_per_s": 5.9, "resistivity_times_mean_free_path_1e-16_ohm_m2": 19.6, "lowest_plasma_frequency_eV": 3.85, "highest_plasma_frequency_eV": 4.53, "resistivity_times_mean_free_path_along_best_axis_1e-16_ohm_m2": 15.5, "resistivity_times_mean_free_path_along_worst_axis_1e-16_ohm_m2": 24.5}, "ground_state": {"method": "r²SCAN", "program": "dft", "energy_above_hull_meV_per_atom": 4, "magnetic_order": "none"}, "notes_on_the_results": {"notes": ["The plasma frequency is 4.53 eV along b, 3.87 along a and 3.85 along c, with a root mean square of 4.10. On their own k-mesh, these sums have 0.35 states per eV and atom at the Fermi level.", "The resistivity times λ is 15.5 × 10⁻¹⁶ Ω m² along b, 21.2 along c and 24.5 along a, with a harmonic mean of 19.6."]}, "run_times": {"this_property": ["r²SCAN single point with band energies (8 atoms, 300 k-points, bands at 102 k-points): 26 s on 4 vCPUs (AMD EPYC).", "r²SCAN single point with band energies, 4 runs (8 atoms, 300 k-points): from 9 s (bands at 240 k-points) to 16 s (bands at 320 k-points) on 16 vCPUs (AMD EPYC), summing to 51 s.", "BoltzTraP2, band interpolation and Boltzmann transport, 3 runs (8 atoms, 5 bands): from 8 s (102 irreducible k-points) to 13 s (561 irreducible k-points) on 4 vCPUs (Intel Xeon), summing to 30 s.", "Together these used 17 vCPU-minutes."]}}